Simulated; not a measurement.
{"formula": "SrMn6O11", "space_group": "Cmc2_1", "property": "magnetic ground state among collinear orders", "method": {"name": "r²SCAN+U (U = 1.7 eV on Mn)", "program": "dft", "known_error": "On oxides and halides with a U in our tests, it told rightly whether a magnet has a net moment or is an antiferromagnet in 158 of 184, missed measured ordered moments by 0.3 μB on average, and gave an order to 10 of 11 that really have none. Its competing phases and elements may have used any of our builds. Put on one zero, their energies agreed within 0.13 meV per atom in nine of ten, but about one magnetic run in fifty ended in another state."}, "notes": ["The moments are spins alone, and a site's is that within a sphere whose radius is about 0.4 of its atom's shortest bond.", "A label such as Mn1 counts that element's sites, in the structure's order.", "In our tests on oxides, the gap in r²SCAN with a U missed measured ones by 0.5 eV on average, and was about as often too wide as too narrow.", "With a U, an order of the d orbitals can distort a crystal far more than it really does."], "caution": "Some of these results are doubtful; see the notes after them.", "values": {"magnetic_order": "antiferromagnetic", "kind_of_order_is_decided_in_this_method": false, "net_moment_μB_per_formula_unit": 0.0, "site_moments_μB": {"Mn1": [3.36, -3.36], "Mn2": [3.65, -3.65], "Mn5": [2.74, -2.74], "Mn4": [3.31, -3.31], "Mn3": [3.05, -3.05], "O5": [0.11, -0.11], "O2": [0.05, -0.05], "O7": [0.05, -0.05], "O8": [0.04, -0.04]}, "list_of_orders": [{"order": "parallel spins", "energy_meV_per_magnetic_atom": 0}, {"order": "spins opposed in none of the Mn–Mn pairs at 2.68 Å, all at 2.84 Å, half at 2.98 Å, none at 3.41 Å, 1/4 at 3.63 Å and none at 3.66 Å", "energy_meV_per_magnetic_atom": 16.0}, {"order": "spins opposed in none of the Mn–Mn pairs at 2.68 Å, none at 2.84 Å, none at 2.98 Å, all at 3.41 Å, half at 3.63 Å and half at 3.66 Å", "energy_meV_per_magnetic_atom": 19.7}, {"order": "the ground state's order (spins opposed in all of the Mn–Mn pairs at 2.68 Å, none at 2.84 Å, none at 2.98 Å, none at 3.41 Å, half at 3.63 Å and half at 3.66 Å)", "energy_meV_per_magnetic_atom": 22}]}, "structure": {"cell": {"a": 5.659, "b": 10.422, "c": 12.959}, "sites": [["Sr", "4a", 0, 0.1594, 0], ["Mn", "4a", 0, 0.0061, 0.2487], ["Mn", "4a", 0, 0.1677, 0.4934], ["Mn", "4a", 0, 0.4892, 0.5986], ["Mn", "4a", 0, 0.4976, 0.3934], ["Mn", "8b", 0.2489, 0.2431, 0.7481], ["O", "4a", 0, 0.1757, 0.6662], ["O", "4a", 0, 0.1875, 0.3312], ["O", "4a", 0, 0.3086, 0.8312], ["O", "4a", 0, 0.3261, 0.1642], ["O", "4a", 0, 0.3477, 0.5073], ["O", "8b", 0.2224, 0.4448, 0.9995], ["O", "8b", 0.239, 0.0864, 0.8251], ["O", "8b", 0.2402, 0.0961, 0.1724]], "relaxed_in": "r²SCAN+U (U = 1.7 eV on Mn)", "starting_structure": "a guess, made by putting other elements into another crystal's structure, and relaxing or resizing it with learned potentials"}, "ground_state": {"method": "r²SCAN+U", "program": "dft", "energy_above_hull_meV_per_atom": 21}, "notes_on_the_results": {"notes": ["By their coarse meshes of k-points, the list's energies can be several meV off.", "The crystal's relaxation began in space group Cmcm with 36 atoms in the primitive cell, and didn't keep that symmetry.", "The magnetic order is undecided, since the runs disagree on how the lowest states rank. One of them has a net moment of 16.0 μB per formula unit, and the values are for another. Spins are opposed in all of the Mn3–Mn4 pairs at 2.66 Å and in none of the Mn5–Mn5 pairs at 2.82 Å. The pairs that O bridges at over 140° are Mn–O–Mn at 3.62 Å (147°), all parallel.", "This is the lowest state found from 19 collinear starts. The list's distances and energies, per Mn, are from rougher runs with fewer k-points, on the structure relaxed from parallel spins. With the two compared states relaxed and with the full k-points, this state lies 1.6 meV per Mn below parallel spins. The list leaves out further states, from +25 up. In the list, the states at 0, +16.0 and +19.7 are metals.", "This order ends lower than in the list, after a relaxation that shifts atoms by up to 0.12 Å.", "The electrons with a U may settle in several states, and this is the lowest that a search found in this cell. The orbitals with a U have less symmetry than the starting structure, and the atoms were free to follow."]}}